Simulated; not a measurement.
{"formula": "GeV2I6", "space_group": "C2/m", "property": "effective masses", "method": {"name": "r²SCAN+U+rVV10 without spin–orbit coupling or phonons, as the bare bands' conductivity masses, averaged over each edge's carriers at 300 K", "program": "The DFT code and BoltzTraP2 26.3.1", "known_error": "We have no test on magnets, whose masses depend strongly on the functional and the U."}, "notes": ["A carrier's mass is the harmonic mean over directions.", "The distance to the next band is the least at one k-point, among the states within 0.1 eV of the edge.", "A density-of-states mass is that of one band with both spins which would hold as many carriers.", "Spin–orbit coupling on its heavy atoms can change the masses markedly.", "The moments are held in their order, which a real crystal may have lost at 300 K. Another order, even of nearly the same energy, can halve or double a heavy mass.", "These masses can depend strongly on the U, and with the same U two codes differed by a quarter in one of our tests. Real carriers in such a crystal may hop as small polarons, which are left out.", "Coordinates of k are in the reciprocal axes of the conventional cell.", "The remaining notes are on the crystal's structure and ground state.", "In our tests on five chlorides and bromides, the gap in r²SCAN with a U was up to 1.5 eV too narrow.", "r²SCAN+U+rVV10 can choose the wrong magnetic order, or give one to a crystal that really has none."], "caution": "The crystal's structure or ground state is in some doubt; see the notes after the results.", "structure": {"cell": {"a": 15.392, "b": 4.137, "c": 9.883, "beta": 105.52}, "sites": [["Ge", "2a", 0, 0, 0], ["V", "4i", 0.3328, 0, 0.6655], ["I", "4i", 0.0341, 0, 0.3113], ["I", "4i", 0.3006, 0, 0.3661], ["I", "4i", 0.3565, 0, 0.9641]], "relaxed_in": "r²SCAN+U+rVV10 (U = 1 eV on V)", "starting_structure": "a calculated one from the Alexandria database"}, "values": {"electron_mass_mₑ": 0.78, "electron_masses_by_direction_mₑ": {"along b": 0.38, "at 4° from the normal to the bc plane": 1.2, "at 4° from c": 2.6}, "electron_mass_within_layers_mₑ": 0.63, "electron_density_of_states_mass_mₑ": 0.73, "effective_density_of_conduction_states_at_300_K_per_cm3": 1.6e+19, "conduction_bottom_at": "zone-boundary point k = (1, 0, −0.5)", "distance_to_the_next_conduction_band_of_its_spin_eV": 0.17, "distance_to_the_conduction_bottom_of_the_other_spin_eV": 0.09, "hole_mass_mₑ": 1.7, "hole_masses_by_direction_mₑ": {"along b": 1.3, "at 10° from c": 1.4, "at 10° from the normal to the bc plane": 3.7}, "hole_mass_within_layers_mₑ": 1.6, "hole_density_of_states_mass_mₑ": 2.1, "effective_density_of_valence_states_at_300_K_per_cm3": 7.9e+19, "valence_top_at": "near k = (0.02, 0.21, −0.48)", "distance_to_the_next_valence_band_of_its_spin_eV": 0.4, "distance_to_the_valence_top_of_the_other_spin_eV": 0.6}, "ground_state": {"method": "r²SCAN+U+rVV10", "program": "dft", "energy_above_hull_meV_per_atom": 5, "magnetic_order": "ferromagnetic", "kind_of_order_is_decided_in_this_method": false}, "notes_on_the_results": {"notes": ["The remaining notes are on the crystal's structure and ground state.", "The magnetic order is undecided, since the lowest states are too close to rank with confidence.", "The gap depends on the order: in r²SCAN+U+rVV10 and on the same k-points, another state, with opposed spins and no net moment, has a gap that is 0.14 eV wider."]}, "run_times": {"this_property": ["r²SCAN+U+rVV10 single point with band energies, 6 runs (9 atoms, 160 k-points, spin-polarised): from 14 s (bands at 58 k-points) to 83 s (bands at 320 k-points) on 16 vCPUs, summing to 4.4 min.", "BoltzTraP2, band interpolation and Boltzmann transport (9 atoms, 8 bands, 564 irreducible k-points): 7 s on 4 vCPUs (AMD EPYC).", "Together these used 70 vCPU-minutes."]}}